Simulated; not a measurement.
{"formula": "C6H6N4O3Pb", "space_group": "P2_1/c", "property": "band gap", "method": {"name": "HSE06, without phonons or spin–orbit coupling, but for the values that name the coupling", "program": "dft", "known_error": "In our tests on 150 semiconductors to which it gave 1 to 4 eV, HSE06 missed the measured gap by 0.3 eV on average, and was up to about 1 eV too narrow in ionic ones."}, "notes": ["HSE06's band edges were sought on its k-mesh, at points where the ground state's bands lie at or near their edges, and where its own levels pointed to a narrower gap. So a place that symmetry doesn't fix is usually taken from those bands, and is only rough.", "The change that spin–orbit coupling makes to the gap is from HSE06 made self-consistent with it.", "Coordinates of k are in the reciprocal axes of the conventional cell.", "The remaining notes are on the crystal's structure and ground state.", "r²SCAN makes azides too stable beside N₂. So an azide can seem stable though the real one would release energy by giving off N₂."], "values": {"band_gap_eV": 3.13, "gap_type": "indirect, but nearly direct", "valence_top_at": "zone-boundary point k = (0.5, 0, 0)", "conduction_bottom_at": "near k = (0.1, 0, 0.16)", "least_direct_gap_eV": 3.15, "least_direct_gap_at": "Γ", "band_gap_with_spin_orbit_eV": 3.08, "least_direct_gap_with_spin_orbit_eV": 3.1}, "structure": {"cell": {"a": 10.649, "b": 12.769, "c": 6.199, "beta": 105.76}, "sites": [["Pb", "4e", 0.045, 0.1213, 0.259], ["C", "4e", 0.2725, 0.2247, 0.7441], ["C", "4e", 0.3666, 0.6702, 0.5509], ["C", "4e", 0.4013, 0.1688, 0.796], ["C", "4e", 0.4117, 0.0664, 0.7264], ["C", "4e", 0.465, 0.522, 0.7306], ["C", "4e", 0.4853, 0.7213, 0.5913], ["O", "4e", 0.1265, 0.0183, 0.9578], ["O", "4e", 0.168, 0.1718, 0.6827], ["O", "4e", 0.2756, 0.1774, 0.2646], ["N", "4e", 0.0852, 0.6985, 0.659], ["N", "4e", 0.1019, 0.6342, 0.7996], ["N", "4e", 0.1182, 0.5698, 0.94], ["N", "4e", 0.3563, 0.5726, 0.6222], ["H", "4e", 0.1446, 0.0709, 0.8535], ["H", "4e", 0.2149, 0.5145, 0.5308], ["H", "4e", 0.2764, 0.7081, 0.4609], ["H", "4e", 0.3258, 0.0227, 0.6377], ["H", "4e", 0.4503, 0.0574, 0.2806], ["H", "4e", 0.4899, 0.6986, 0.0378]], "relaxed_in": "r²SCAN+rVV10", "starting_structure": "a measured one from the Crystallography Open Database"}, "ground_state": {"method": "r²SCAN+rVV10", "program": "dft", "energy_above_hull_meV_per_atom": 230, "band_gap_eV": 2.34, "band_gap_with_spin_orbit_eV": 2.31, "magnetic_order": "none"}, "notes_on_the_results": {"notes": ["At their nearest, the two edges' k-points lie 0.26 Å⁻¹ apart.", "The remaining notes are on the crystal's structure and ground state.", "Its volume ends 5% smaller than in the measured structure from which it began. The calculation leaves out thermal and zero-point expansion."]}, "run_times": {"this_property": ["HSE06 single point with band energies, 2 runs (80 atoms): 29 s (6 k-points, bands at 2 k-points) and 90 s (12 k-points, bands at 8 k-points) on 32 vCPUs (Intel Xeon).", "HSE06+SOC single point with band energies (80 atoms, 6 k-points, bands at 2 k-points): 6.1 min on 32 vCPUs (Intel Xeon).", "Together these used 4.3 vCPU-hours."]}}